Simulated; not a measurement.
{"formula": "BaB2C2", "space_group": "I4/mcm", "property": "band gap", "method": {"name": "HSE06, without phonons or spin–orbit coupling, but for the values that name the coupling", "program": "dft"}, "notes": ["HSE06's band edges were sought on its k-mesh, at points where the ground state's bands lie at or near their edges, and where its own levels pointed to a narrower gap. So a place that symmetry doesn't fix is usually taken from those bands, and is only rough.", "The change that spin–orbit coupling makes to the gap is from HSE06 made self-consistent with it.", "Coordinates of k are in the reciprocal axes of the conventional cell."], "structure": {"cell": {"a": 5.424, "c": 9.043}, "sites": [["Ba", "4a", 0, 0, 0.25], ["B", "8h", 0.1403, 0.6403, 0], ["C", "8h", 0.3425, 0.8425, 0]], "relaxed_in": "r²SCAN", "starting_structure": "a calculated one from the Open Quantum Materials Database"}, "values": {"band_gap_eV": 0.41, "gap_type": "indirect", "valence_top_at": "near k = (0.21, 0.21, 0)", "conduction_bottom_at": "near k = (0, 0, 0.89)", "least_direct_gap_eV": 0.88, "least_direct_gap_at": "near k = (0, 0, 0.89)", "band_gap_with_spin_orbit_eV": 0.4, "least_direct_gap_with_spin_orbit_eV": 0.88}, "ground_state": {"method": "r²SCAN", "program": "dft", "energy_above_hull_meV_per_atom": 29, "band_gap_eV": 0.13, "magnetic_order": "none"}, "notes_on_the_results": {"on_the_method": {"known_error": "In our tests on 27 semiconductors to which it gave under 1 eV, HSE06 missed the measured gap by 0.2 eV on average."}}, "run_times": {"this_property": ["HSE06 single point with band energies, 4 runs (10 atoms, 5×5×5 k-mesh): from 18 s to 21 s (both of those: bands at 6 k-points) on 16 vCPUs (AMD EPYC), summing to 77 s.", "r²SCAN+SOC single point with band energies (10 atoms, 5×5×5 k-mesh, with a search for the band edges over many further k-points): 7 s on 16 vCPUs (AMD EPYC).", "HSE06+SOC single point with band energies, 3 runs (10 atoms, 5×5×5 k-mesh): from 1.7 min (bands at 3 k-points) to 2.3 min (bands at 5 k-points) on 16 vCPUs (AMD EPYC), summing to 6.3 min.", "Together these used 2.0 vCPU-hours."]}}